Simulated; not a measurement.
{"formula": "GdCuO2", "space_group": "P6_3/mmc", "property": "refractive index and optical absorption", "method": {"name": "r²SCAN by independent particles, moved to HSE06's gap, without excitons, local fields, phonons or spin–orbit coupling", "program": "dft", "known_error": "We have no test on magnets, and in our tests on 54 other crystals with direct gaps over 1.2 eV, it missed the refractive index measured below the gap by 3% on average."}, "notes": ["In a magnet one shift for all transitions is crude, and those within an ion's own shell, which colour many such crystals, are missing. r²SCAN misplaces the f levels of Gd, so the transitions from or to them are unreliable.", "The onsets share the error of HSE06's gap. In our tests on 80 compounds of Cu or Ag, HSE06 missed the measured gap by 0.35 eV on average, and was usually too narrow.", "The remaining notes are on the crystal's structure and ground state.", "r²SCAN binds monovalent Cu in oxides too weakly against divalent Cu and the metal, by about 0.1 eV for each Cu atom in our test against measurement. So it makes Cu₂O unstable against CuO and Cu, though the real one is stable.", "The gap in r²SCAN is typically 20 to 30% too narrow, by our tests.", "r²SCAN can choose the wrong magnetic order, or give one to a crystal that really has none."], "structure": {"cell": {"a": 3.612, "c": 11.331}, "sites": [["Gd", "2a", 0, 0, 0], ["Cu", "2c", "1/3", "2/3", 0.25], ["O", "4f", "1/3", "2/3", 0.0909]], "relaxed_in": "r²SCAN", "starting_structure": "a calculated one from the Open Quantum Materials Database"}, "values": {"refractive_index_at_long_wavelengths": 2.09, "electronic_permittivity": 4.38, "refractive_index_at_589_nm": 2.18, "refractive_index_at_589_nm_by_polarisation": {"across c": 2.24, "along c": 2.07}, "birefringence_at_long_wavelengths": 0.133, "birefringence_at_589_nm": 0.17, "abbe_number": 16, "onset_of_direct_absorption_at_1_per_μm_eV": 4.05, "onset_above_band_gap_eV": 0.12, "onset_of_direct_absorption_at_10_per_μm_eV": 4.1, "direct_absorption_at_589_nm_per_μm": 0, "efficiency_of_an_ideal_solar_cell_0.5_μm_thick_by_direct_absorption_percent": 0.0}, "ground_state": {"method": "r²SCAN", "program": "dft", "energy_above_hull_meV_per_atom": 21, "magnetic_order": "antiferromagnetic"}, "notes_on_the_results": {"notes": ["Every transition is moved up by 1.05 eV, which makes the least direct gap 4.03 eV, as in HSE06. The band gap in HSE06 is 3.93 eV, and without phonons nothing is absorbed between the two.", "The transition across r²SCAN's least direct gap is forbidden or nearly so: its Kane energy 2|p|²/m is under 0.01 eV. The first transition at that point whose mean Kane energy is 1 eV or more lies 0.05 eV higher. But absorption is strong just above that gap, so the transition across the least direct gap doesn't describe the edge.", "The polarisations' onsets lie close together: their spread, from where one reaches 1 per μm to where all do, is 0.06 eV.", "Up to 11 eV, the mean ε₂, smoothed, has 5 peaks, of which the lowest in energy and the most prominent are 6.3 at 4.3 eV, 6.3 at 4.7 eV, 3.4 at 7.4 eV and 4.2 at 8.4 eV."]}, "run_times": {"this_property": ["HSE06 single point with band energies (32 atoms, 18 k-points, bands at 3 k-points, spin-polarised): 4.2 min on 32 vCPUs (AMD EPYC).", "r²SCAN single point with independent-particle optics, 2 runs (32 atoms, 144 k-points, spin-polarised): 2.8 min (1 k-point for the optics, 149 empty bands) and 2.6 h (201 empty bands) on 16 vCPUs (AMD EPYC).", "Together these used 44 vCPU-hours."]}}